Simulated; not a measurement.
{"formula": "Y2Ag2USe6", "space_group": "P-1", "property": "Bader charges", "method": {"name": "r²SCAN+rVV10, with Bader's analysis of the density", "program": "our DFT code", "known_error": "In our tests on over 100 crystals, our DFT code's and VASP's mean charges of an element differed by 0.01 e in the median, and by about 0.3 e at most, in perchlorates, where our DFT code's match a calculation with all the electrons."}, "notes": ["A Bader charge is not an oxidation state: in a salt it's usually smaller, and in an alloy it also counts how the atoms share the space.", "Our own script averages the atoms' charges, and gives any maximum of the density on a bond between two like atoms of a non-metal or metalloid to those atoms.", "The values leave out spin–orbit coupling.", "The remaining notes are on the crystal's structure and ground state.", "A partly filled 5f shell has several states in r²SCAN, and a calculation can end in one that is up to 0.1 eV per atom above the lowest, with another gap and another ranking of the magnetic orders. An order of the 5f electrons can distort a crystal far more here than it really does: in our tests it strained a cubic one by 3.5%.", "The ground state's moments on uranium are the spins alone, without the orbital moments that spin–orbit coupling brings. The real moments on uranium, and their order, may be quite different, or they may vanish.", "r²SCAN puts the filled 5f levels of uranium too high and the empty ones too low, so the real gap may be much wider than r²SCAN's.", "r²SCAN+rVV10 can choose the wrong magnetic order, or give one to a crystal that really has none."], "caution": "The crystal's structure or ground state is in some doubt; see the notes after the results.", "values": {"mean_charges_e": {"Ag": 0.37, "Y": 1.96, "U": 1.97, "Se": -1.1}, "mean_basin_volumes_Å3": {"Ag": 20.5, "Y": 15.2, "U": 20.4, "Se": 33.6}}, "structure": {"cell": {"a": 6.667, "b": 7.164, "c": 7.23, "alpha": 60.32, "beta": 83.2, "gamma": 77.97}, "sites": [["Ag", "2i", 0.4885, 0.8972, 0.2369], ["Y", "2i", 0.0003, 0.3325, 0.3353], ["U", "1a", 0, 0, 0], ["Se", "2i", 0.236, 0.2905, 0.995], ["Se", "2i", 0.2371, 0.6224, 0.3301], ["Se", "2i", 0.2368, 0.9567, 0.6591]], "relaxed_in": "r²SCAN+rVV10", "starting_structure": "a calculated one from the Alexandria database"}, "ground_state": {"method": "r²SCAN+rVV10", "program": "our DFT code", "energy_above_hull_meV_per_atom": 36, "magnetic_order": "ferromagnetic", "kind_of_order_is_decided_in_this_method": false}, "notes_on_the_results": {"notes": ["The remaining notes are on the crystal's structure and ground state.", "The crystal's relaxation began in space group C2/m with 11 atoms in the primitive cell, and didn't keep that symmetry.", "The magnetic order is undecided, since the lowest states are too close to rank with confidence.", "The gap depends on the order: in r²SCAN+rVV10 and on the same k-points, another state, with opposed spins and no net moment, has a gap that is 0.10 eV wider."]}, "run_times": {"this_property": ["Our DFT code, r²SCAN+rVV10 single point with Bader charges, with its SCF unconverged (22 atoms, 75 k-points, spin-polarised): 12 min on 16 vCPUs (Intel Xeon).", "Our DFT code, r²SCAN+rVV10 single point with Bader charges (22 atoms, 75 k-points, spin-polarised): 10 min on 32 vCPUs (Intel Xeon).", "Together these used 8.5 vCPU-hours."]}}